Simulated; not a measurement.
{"formula": "MnScInTe3", "space_group": "Cmcm", "property": "band gap", "method": {"name": "HSE06, without phonons or spin–orbit coupling, but for the values that name the coupling", "program": "dft", "known_error": "In our tests on eight chalcogenides of divalent manganese, HSE06 missed the measured gap by 0.3 eV on average, and was about 1 eV too narrow in the one oxide."}, "notes": ["Whether the gap is direct is judged in the zone of the magnetic cell, which is twice as large as the crystal's primitive cell and folds its bands.", "That is with the moments along c, and is only an estimate, since a magnet's band edges may be other states in the two methods.", "The remaining notes are on the crystal's structure and ground state.", "A non-collinear magnetic order, of which none was calculated, may be lower.", "r²SCAN+rVV10 can choose the wrong magnetic order, or give one to a crystal that really has none."], "structure": {"cell": {"a": 4.205, "b": 14.906, "c": 11.136}, "sites": [["Mn", "4c", 0, 0.4596, 0.25], ["Sc", "4a", 0, 0, 0], ["In", "4c", 0, 0.7565, 0.25], ["Te", "4c", 0, 0.0731, 0.25], ["Te", "8f", 0, 0.365, 0.0474]], "relaxed_in": "r²SCAN+rVV10", "starting_structure": "a calculated one from the Open Quantum Materials Database"}, "values": {"band_gap_eV": 1.23, "gap_type": "indirect", "least_direct_gap_eV": 1.35, "band_gap_with_spin_orbit_eV": 1.17}, "ground_state": {"method": "r²SCAN+rVV10", "program": "dft", "energy_above_hull_meV_per_atom": 37, "band_gap_eV": 0.83, "band_gap_with_spin_orbit_eV": 0.77, "magnetic_order": "antiferromagnetic"}, "notes_on_the_results": {"notes": ["The gap with spin–orbit coupling is HSE06's, less the 0.06 eV that the coupling takes from the gap in r²SCAN+rVV10 on this structure."]}, "run_times": {"this_property": ["HSE06 single point with band energies (24 atoms, 12 k-points, bands at 9 k-points, spin-polarised): 87 s on 32 vCPUs (AMD EPYC).", "PBEsol+U single point (24 atoms, 4 k-points, spin-polarised): 16 s on 4 vCPUs (AMD EPYC).", "HSE06 single point (24 atoms, 12 k-points, spin-polarised): 42 s on 32 vCPUs (AMD EPYC).", "Together these used 70 vCPU-minutes."]}}